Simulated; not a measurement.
{"material": "amorphous SiO₂/largely crystalline HfO₂ with an oxide layer of 50% Mg and 50% Rb", "family": "dipole layers between amorphous silica and largely crystalline hafnia", "design": {"dopant": "Rb", "codopant": "Mg", "share": 50}, "added_cations_1e14_per_cm2": {"Mg": 3.63, "Rb": 3.63}, "method": "Learned potentials made this structure. NEP89 quenched the two films, and PET-MAD relaxed them, and then, with every mass set to 25 u, melted the middle of the stack at 5000 K, held it at 3200 K for 4.5 ps, cooled it to 1400 K in 9 ps and then to 100 K, and relaxed it. r²SCAN at 500 eV (PAW, Γ point, dipole correction) then relaxed it for up to 12 steps, towards 0.12 eV/Å. Atoms tagged 0 stayed where the potentials put them, and those tagged 2 moved as one body. The undoped stacks' and crystalline oxides' values were calculated beforehand in the DFT code, with the same PAW files. A threshold shift is the vacuum step of a blank, which is the same stack with a layer of HfO₂, less this stack's.", "check_against_measurements": "This method missed its check: for six elements, differences between mean shifts were 0.32 V off, where 0.25 was allowed and predicting no change gives 0.44. That supports a large change's direction, and not its size. The other quantities are unchecked. No measured shift was compared for Rb.", "limits": "There is no silicon channel, gate metal or fixed charge, and the layer was put at the interface by hand. The potentials have no explicit long-range electrostatics. PET-MAD's energies favour large dipoles more than r²SCAN's do, so it probably exaggerates differences between layers. The slab's free faces can set its gap. The melt's height is fixed by an assumed volume for each oxide, which the added thickness mostly repeats.", "note": "This is one small glass. Its step scatters from glass to glass by 0.6 to 1.2 V, depending on the layer, so only the mean of many is a prediction. A state's shares are as the DFT code divides it among the atoms, and another division would give other shares.", "zero_of_the_shifts": "The blank only adds HfO₂ to HfO₂, which should shift nothing, yet its vacuum step lies 0.26 ± 0.05 V from that of the stack with no layer, for an unknown cause. So the zero of these shifts is unsure by about that much, and those from the blank were mostly more negative than the measured ones.", "threshold_shift_of_all_cells_V": {"mean": -1.329, "standard_error": 0.092, "cells": 126, "mean_from_the_stack_with_no_layer": -1.071}, "r2SCAN": {"vacuum_step_hafnia_less_silica_eV": 1.046, "slab_gap_eV": 3.198, "highest_filled_state_shares": {"Si": 0.0, "O": 0.95, "Hf": 0.05, "Mg": 0.0, "Rb": 0.0}, "lowest_empty_state_shares": {"Si": 0.29, "O": 0.68, "Hf": 0.0, "Mg": 0.01, "Rb": 0.02}, "threshold_shift_V": -2.574, "largest_force_left_eV_per_angstrom": 0.097, "dopants": {"Mg": {"effective_coordination_number": 4.2, "oxygen_bond_angstrom": 2.027, "share_of_its_oxygens_on_Si": 0.31, "share_of_its_oxygens_on_Hf": 0.81}, "Rb": {"effective_coordination_number": 6.54, "oxygen_bond_angstrom": 2.978, "share_of_its_oxygens_on_Si": 0.7, "share_of_its_oxygens_on_Hf": 0.41}}, "Si_O_Si_bridges": 44, "oxygens_on_one_Si": 8, "O_O_bonds": 0}, "structure_from_the_learned_potentials": {"cell_angstrom": [10.5, 10.5, 29.0], "elements": "Si O O O O O O O O O Si O Si O O Si Si Si O O O O Si O O O O O Si O O Si O O O Si Si O O O O O O O O Si O Si O O Si Si Si O Si Si Si Si O O Si O O Si O O O Si O O Si O O O Hf Hf Hf O O Hf Hf O O O O Hf O O O Hf O O Hf O O O Hf O O Hf Hf Hf O Hf O O O O Hf O Hf O O O Hf Hf O O O O Hf O Hf O Hf O O O O Hf O O O O O O O Hf O O O O Hf Hf O Mg Mg Rb O O Rb Rb O Mg Mg O Rb O", "tags": "10111111100010110000100100100100111111000100100010111111100011001100011121121111111122221112121212122121122122222111212221212212122211211121122211111111111111", "positions_angstrom": [[6.932, 4.234, 12.67], [1.604, 3.578, 8.742], [8.724, 1.596, 10.002], [0.997, 2.309, 11.095], [5.427, 3.796, 12.166], [8.018, 9.584, 9.803], [7.059, 0.444, 11.795], [7.857, 2.985, 12.184], [5.363, 9.331, 10.648], [5.848, 6.997, 9.105], [1.526, 3.075, 7.209], [8.261, 9.441, 5.478], [8.264, 1.56, 11.574], [1.726, 1.472, 7.144], [7.418, 5.59, 11.935], [0.734, 6.612, 11.196], [8.939, 3.014, 6.124], [4.393, 4.19, 7.151], [9.164, 0.213, 7.601], [5.529, 4.785, 6.093], [2.772, 9.799, 10.248], [5.599, 0.946, 6.307], [9.341, 0.075, 5.984], [0.847, 7.759, 10.001], [7.541, 5.536, 7.663], [2.897, 3.779, 6.546], [1.705, 1.562, 17.479], [0.413, 10.182, 5.722], [8.28, 0.438, 8.922], [1.909, 6.7, 12.212], [4.138, 5.215, 8.384], [7.196, 8.347, 6.11], [2.967, 3.834, 11.199], [7.435, 8.203, 11.885], [0.345, 10.339, 10.342], [0.509, 0.826, 11.64], [1.33, 9.259, 9.607], [4.216, 1.279, 16.884], [1.435, 9.415, 7.962], [3.192, 10.084, 6.074], [8.231, 4.339, 5.421], [9.573, 1.062, 12.366], [5.116, 2.912, 7.847], [6.744, 0.899, 8.637], [8.399, 6.766, 9.824], [7.1, 5.345, 6.103], [7.702, 2.66, 7.148], [7.386, 6.855, 8.606], [3.566, 7.718, 9.212], [7.171, 6.848, 5.423], [1.542, 3.696, 10.377], [4.431, 6.371, 9.435], [1.766, 10.079, 14.368], [6.966, 4.541, 14.249], [4.126, 9.203, 9.586], [8.27, 6.851, 11.425], [6.949, 9.497, 11.018], [1.708, 10.411, 6.705], [7.702, 8.119, 7.64], [9.097, 1.572, 5.332], [2.834, 1.787, 16.292], [0.543, 9.78, 15.376], [4.488, 10.1, 8.303], [6.295, 1.896, 7.445], [0.652, 5.038, 10.631], [1.404, 0.174, 12.811], [5.653, 8.899, 6.128], [4.717, 10.113, 6.693], [10.487, 3.394, 6.635], [2.497, 0.959, 14.926], [4.062, 4.758, 12.014], [4.438, 5.938, 10.97], [4.667, 6.01, 23.667], [9.103, 4.077, 18.046], [7.784, 4.147, 19.648], [6.106, 9.513, 22.14], [10.411, 2.549, 18.274], [1.727, 6.105, 15.439], [6.596, 4.339, 17.967], [9.823, 9.511, 16.985], [5.146, 5.878, 18.266], [3.219, 6.641, 18.27], [6.218, 2.798, 16.021], [1.061, 6.038, 19.937], [2.225, 6.012, 23.616], [0.855, 2.512, 22.135], [9.918, 9.512, 23.667], [4.991, 0.763, 21.849], [6.207, 5.94, 20.051], [7.848, 4.101, 16.241], [3.835, 5.196, 13.532], [10.24, 7.762, 21.853], [7.964, 0.501, 19.501], [4.992, 7.761, 21.854], [6.841, 1.052, 18.013], [10.241, 4.263, 21.851], [10.11, 5.949, 17.961], [2.225, 2.513, 23.609], [6.506, 9.559, 20.075], [8.771, 4.261, 23.244], [6.108, 2.512, 22.145], [2.716, 5.171, 16.743], [9.918, 6.012, 23.667], [7.383, 7.792, 19.508], [0.939, 9.591, 20.075], [4.991, 4.261, 21.853], [2.267, 0.76, 21.653], [6.356, 2.703, 20.021], [0.856, 6.013, 22.141], [2.225, 9.516, 23.614], [3.519, 4.26, 23.241], [7.476, 2.515, 23.623], [7.519, 4.258, 21.66], [8.93, 2.38, 19.767], [5.273, 2.449, 18.227], [1.872, 7.913, 19.383], [7.519, 0.767, 21.66], [4.002, 1.629, 19.511], [7.518, 7.762, 21.659], [4.666, 9.511, 23.664], [3.519, 0.76, 23.239], [1.145, 2.483, 19.894], [6.105, 6.011, 22.143], [4.705, 5.588, 16.263], [3.52, 7.76, 23.242], [7.476, 9.515, 23.614], [8.695, 9.126, 18.813], [2.269, 4.264, 21.655], [3.103, 9.408, 18.822], [8.77, 7.761, 23.243], [9.919, 2.511, 23.664], [10.24, 0.761, 21.849], [6.304, 7.457, 17.877], [1.087, 4.418, 17.807], [4.666, 2.509, 23.668], [8.731, 6.17, 19.392], [9.688, 0.713, 18.0], [2.38, 0.648, 19.473], [7.476, 6.013, 23.616], [8.214, 9.8, 15.989], [9.778, 6.842, 11.968], [2.268, 7.762, 21.658], [0.856, 9.512, 22.139], [8.771, 0.762, 23.244], [0.436, 7.831, 17.833], [4.966, 4.103, 15.002], [2.611, 6.943, 13.941], [4.56, 9.147, 16.636], [3.009, 3.344, 15.76], [9.026, 2.593, 15.974], [0.489, 3.864, 14.074], [4.104, 1.032, 12.3], [2.814, 8.889, 14.204], [7.607, 1.17, 16.21], [2.233, 4.284, 19.66], [8.953, 5.887, 16.309], [7.185, 7.486, 14.942], [3.921, 4.123, 18.482]]}, "structure_after_r2SCAN": {"cell_angstrom": [10.5, 10.5, 29.0], "elements": "Si O O O O O O O O O Si O Si O O Si Si Si O O O O Si O O O O O Si O O Si O O O Si Si O O O O O O O O Si O Si O O Si Si Si O Si Si Si Si O O Si O O Si O O O Si O O Si O O O Hf Hf Hf O O Hf Hf O O O O Hf O O O Hf O O Hf O O O Hf O O Hf Hf Hf O Hf O O O O Hf O Hf O O O Hf Hf O O O O Hf O Hf O Hf O O O O Hf O O O O O O O Hf O O O O Hf Hf O Mg Mg Rb O O Rb Rb O Mg Mg O Rb O", "tags": "10111111100010110000100100100100111111000100100010111111100011001100011121121111111122221112121212122121122122222111212221212212122211211121122211111111111111", "positions_angstrom": [[6.883, 4.268, 12.574], [1.604, 3.578, 8.742], [8.691, 1.617, 9.986], [0.927, 2.354, 11.063], [5.394, 3.83, 12.036], [8.001, 9.59, 9.795], [7.04, 0.439, 11.79], [7.809, 2.987, 12.167], [5.344, 9.333, 10.644], [5.848, 6.997, 9.105], [1.526, 3.075, 7.209], [8.261, 9.441, 5.478], [8.234, 1.568, 11.565], [1.726, 1.472, 7.144], [7.416, 5.563, 11.764], [0.709, 6.643, 11.159], [8.939, 3.014, 6.124], [4.393, 4.19, 7.151], [9.164, 0.213, 7.601], [5.529, 4.785, 6.093], [2.748, 9.795, 10.241], [5.599, 0.946, 6.307], [9.341, 0.075, 5.984], [0.796, 7.788, 9.96], [7.541, 5.536, 7.663], [2.897, 3.779, 6.546], [1.587, 1.652, 17.28], [0.413, 10.182, 5.722], [8.28, 0.438, 8.922], [1.922, 6.76, 12.115], [4.138, 5.215, 8.384], [7.196, 8.347, 6.11], [2.938, 3.85, 11.137], [7.414, 8.192, 11.854], [0.312, 10.4, 10.254], [0.475, 0.854, 11.582], [1.302, 9.281, 9.6], [4.128, 1.394, 16.671], [1.435, 9.415, 7.962], [3.192, 10.084, 6.074], [8.231, 4.339, 5.421], [9.549, 1.062, 12.332], [5.116, 2.912, 7.847], [6.744, 0.899, 8.637], [8.436, 6.816, 9.784], [7.1, 5.345, 6.103], [7.702, 2.66, 7.148], [7.386, 6.855, 8.606], [3.562, 7.74, 9.14], [7.171, 6.848, 5.423], [1.502, 3.723, 10.366], [4.415, 6.399, 9.409], [1.72, 10.114, 14.262], [6.882, 4.673, 14.117], [4.104, 9.212, 9.588], [8.27, 6.861, 11.387], [6.931, 9.498, 11.01], [1.708, 10.411, 6.705], [7.702, 8.119, 7.64], [9.097, 1.572, 5.332], [2.725, 1.883, 16.118], [0.47, 9.811, 15.211], [4.488, 10.1, 8.303], [6.295, 1.896, 7.445], [0.62, 5.072, 10.589], [1.393, 0.139, 12.673], [5.653, 8.899, 6.128], [4.717, 10.113, 6.693], [10.487, 3.394, 6.635], [2.394, 1.035, 14.761], [4.023, 4.78, 11.945], [4.385, 5.989, 10.937], [4.523, 6.127, 23.459], [8.984, 4.186, 17.866], [7.661, 4.251, 19.457], [5.962, 9.63, 21.932], [10.282, 2.644, 18.076], [1.596, 6.193, 15.274], [6.469, 4.441, 17.771], [9.698, 9.603, 16.804], [5.023, 5.989, 18.076], [3.094, 6.737, 18.079], [6.135, 2.881, 15.797], [0.908, 6.142, 19.702], [2.081, 6.129, 23.408], [0.711, 2.629, 21.927], [9.773, 9.629, 23.459], [4.847, 0.88, 21.641], [6.062, 6.063, 19.845], [7.758, 4.209, 16.087], [3.769, 5.217, 13.443], [10.096, 7.879, 21.644], [7.838, 0.602, 19.306], [4.848, 7.878, 21.646], [6.735, 1.164, 17.811], [10.097, 4.38, 21.643], [10.004, 6.048, 17.784], [2.081, 2.63, 23.4], [6.376, 9.673, 19.852], [8.627, 4.378, 23.036], [5.964, 2.629, 21.937], [2.602, 5.262, 16.57], [9.773, 6.129, 23.459], [7.254, 7.898, 19.312], [0.785, 9.701, 19.855], [4.847, 4.378, 21.645], [2.123, 0.877, 21.445], [6.228, 2.812, 19.813], [0.712, 6.13, 21.933], [2.081, 9.633, 23.406], [3.375, 4.377, 23.033], [7.332, 2.632, 23.415], [7.375, 4.375, 21.452], [8.806, 2.483, 19.565], [5.152, 2.55, 18.049], [1.734, 8.028, 19.193], [7.375, 0.884, 21.452], [3.873, 1.721, 19.295], [7.374, 7.879, 21.451], [4.522, 9.628, 23.456], [3.375, 0.877, 23.03], [1.022, 2.59, 19.689], [5.961, 6.128, 21.935], [4.587, 5.695, 16.071], [3.376, 7.877, 23.034], [7.332, 9.632, 23.406], [8.56, 9.22, 18.594], [2.125, 4.381, 21.446], [2.964, 9.516, 18.625], [8.626, 7.878, 23.035], [9.775, 2.628, 23.456], [10.096, 0.878, 21.641], [6.198, 7.544, 17.661], [0.965, 4.5, 17.598], [4.522, 2.626, 23.459], [8.586, 6.277, 19.173], [9.568, 0.81, 17.786], [2.243, 0.753, 19.295], [7.332, 6.13, 23.408], [8.122, 9.909, 15.759], [9.767, 6.861, 11.954], [2.124, 7.879, 21.45], [0.712, 9.629, 21.931], [8.627, 0.878, 23.035], [0.305, 7.925, 17.634], [4.868, 4.166, 14.898], [2.58, 7.022, 13.862], [4.498, 9.289, 16.535], [2.889, 3.43, 15.573], [8.945, 2.714, 15.782], [0.353, 4.022, 14.006], [4.129, 1.058, 12.446], [2.82, 8.961, 14.12], [7.527, 1.274, 16.022], [2.098, 4.385, 19.46], [8.851, 5.98, 16.1], [6.993, 7.585, 14.862], [3.797, 4.218, 18.269]]}, "run_times": ["melt and quench of 2 cells with the learned potential PET-MAD, 64 runs (158 atoms): 4,064 to 5,571 s each on 4 vCPUs (AMD EPYC).", "r²SCAN relaxation, 126 runs (158 atoms): 115 to 1,168 s each on 16 vCPUs (AMD EPYC, Intel Xeon).", "HSE06 single point, 4 runs (158 atoms): 514 to 966 s each on 16 vCPUs (AMD EPYC, Intel Xeon)."]}